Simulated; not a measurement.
{"formula": "NiGaAlO4", "space_group": "Imma", "property": "dielectric response", "method": {"name": "r²SCAN+U (U = 2.4 eV on Ni) finite displacements for the vibrations and the Born charges, by forces and Berry phases, and HSE06 perturbation theory for the electronic permittivity, at 0 K, in its magnetic order", "program": "dft", "known_error": "In our tests of this method on magnetic insulators in which HSE06 gave a value, most of them with a U, the electronic permittivity was typically 5% from the measured one (12 crystals, whose mean errors reached 10%), and the static one typically 7% (15, many measured at room temperature, whose mean errors reached 21%)."}, "notes": ["Perturbation theory here doesn't take r²SCAN with spin, so the electronic permittivity is HSE06's, on the same structure.", "The indices and the reflectance, at normal incidence, hold well below the gap and above the vibrations, and the polarisability is by Clausius and Mossotti's relation. A single permittivity is a mean over directions, and the single index and the reflectance follow from the mean electronic permittivity. The principal indices are listed lowest first, and the birefringence is their spread.", "Tensors have x along a and y in the plane of a and b, and a Born tensor is that of the atom at its site's listed position, with a row for each direction of the field. An element's sites are numbered in the structure's order.", "The listed frequencies are harmonic, at Γ and transverse, with each degenerate set given once. Stability away from Γ wasn't calculated.", "The remaining notes are on the crystal's structure and ground state.", "In our tests on oxides of divalent Mn or Ni, the gap in r²SCAN with a U was mostly too narrow, by up to 1.8 eV.", "r²SCAN+U can choose the wrong magnetic order, or give one to a crystal that really has none."], "structure": {"cell": {"a": 5.703, "b": 5.795, "c": 8.182}, "sites": [["Ni", "4c", 0.25, 0.25, 0.25], ["Ga", "4e", 0, 0.25, 0.6332], ["Al", "4a", 0, 0, 0], ["O", "8h", 0, 0.0043, 0.23], ["O", "8i", 0.2283, 0.25, 0.9989]], "relaxed_in": "r²SCAN+U (U = 2.4 eV on Ni)", "starting_structure": "a calculated one, made by putting other elements into a structure from the Materials Project or the Crystallography Open Database and relaxing it with the learned potential PET-OMat"}, "values": {"static_permittivity": 9.05, "electronic_permittivity": 3.63, "ionic_permittivity": 5.42, "refractive_index": 1.9, "principal_refractive_indices": [1.901, 1.905, 1.907], "birefringence": 0.006, "reflectance_below_the_gap": 0.097, "electronic_polarisability_Å3_per_formula_unit": 7.54, "static_permittivity_tensor": [[9.76, 0, 0], [0, 9.07, 0], [0, 0, 8.32]], "electronic_permittivity_tensor": [[3.64, 0, 0], [0, 3.63, 0], [0, 0, 3.62]], "born_charges_e": [{"site": "Ni", "mean": 1.89, "tensor": [[1.93, 0, 0.11], [0, 1.93, 0], [0.09, 0, 1.81]]}, {"site": "Ga", "mean": 2.98, "tensor": [[2.95, 0, 0], [0, 3.01, 0], [0, 0, 2.98]]}, {"site": "Al", "mean": 3.08, "tensor": [[3.01, 0, 0], [0, 3.1, 0.1], [0, 0.09, 3.14]]}, {"site": "O1", "mean": -1.96, "tensor": [[-1.73, 0, 0], [0, -2.21, 0.33], [0, 0.22, -1.95]]}, {"site": "O2", "mean": -2.01, "tensor": [[-2.22, 0, 0.28], [0, -1.81, 0], [0.34, 0, -2.02]]}], "infrared_active_frequencies_cm-1": [183, 196, 217, 225, 249, 268, 406, 408, 411, 455, 459, 473, 495, 522, 539, 577, 585, 622, 662, 736], "permittivity_that_each_adds": [0.18, 0.28, 0.2, 0.06, 0.02, 0.0, 0.74, 0.8, 0.44, 0.49, 0.01, 0.45, 0.41, 0.28, 0.08, 0.38, 0.01, 0.39, 0.16, 0.02], "other_optical_frequencies_cm-1": [202, 210, 213, 220, 317, 348, 363, 377, 378, 392, 440, 486, 533, 533, 547, 609, 636, 661, 750], "highest_polar_longitudinal_frequency_cm-1": 804}, "ground_state": {"method": "r²SCAN+U", "program": "dft", "energy_above_hull_meV_per_atom": 0, "magnetic_order": "antiferromagnetic"}, "notes_on_the_results": {"notes": ["Of the 5.42 that the ions add to the mean permittivity, 0.80 comes from the vibration at 408 cm⁻¹ (kinetic energy 39% O, 33% Al and 24% Ni), 0.74 from that at 406 cm⁻¹ (50% O, 34% Ni and 12% Ga) and 0.49 from that at 455 cm⁻¹ (53% O and 32% Al). The lowest vibration that adds 0.1 or more is at 183 cm⁻¹ (66% Ni and 16% Ga), and adds 0.18. The polar vibrations' mean frequency, weighted by what each adds and taken over inverse squares, is 366 cm⁻¹.", "The lowest optical vibration's kinetic energy is 66% Ni and 16% Ga, and the highest one's 100% O.", "The structure's symmetry forbids piezoelectricity.", "For comparison, the crystal was relaxed again and calculated wholly in PBEsol, with a U of 6.2 eV on Ni. Its volume there is 0.4% larger. Its gap on the k-mesh is then 2.28 eV. That gives a mean electronic permittivity of 4.07 and a static one of 9.66, with the lowest vibration at 177 cm⁻¹. That relaxation, and any run in PBEsol with phonons or Berry phases, count in this record's times, but not in its values."]}, "run_times": {"this_property": ["r²SCAN+U finite-difference Γ-point phonons with their ground state (28 atoms, 72 k-points, spin-polarised): 5.0 min on 16 vCPUs (AMD EPYC).", "r²SCAN+U single point with Berry-phase polarisation, 16 runs (28 atoms, 100 k-points, spin-polarised): 14 to 50 s each on 16 vCPUs (AMD EPYC), summing to 8.0 min.", "HSE06 single point (28 atoms, 3×3×3 k-mesh, spin-polarised): 27 s on 16 vCPUs (AMD EPYC).", "HSE06 DFPT permittivity and Born charges with their ground state (28 atoms, 3×3×3 k-mesh, further k-points of its own for the field's response, spin-polarised): 3.2 min on 32 vCPUs (AMD EPYC).", "PBEsol+U single point (28 atoms, 36 k-points, spin-polarised): 17 s on 4 vCPUs (AMD EPYC).", "PBEsol+U single point (28 atoms, 150 k-points, spin-polarised): 11 s on 16 vCPUs (AMD EPYC).", "PBEsol+U relaxation (28 atoms, 36 k-points, spin-polarised, 5 steps): 14 s on 16 vCPUs (AMD EPYC).", "PBEsol+U single point with band energies, 2 runs (28 atoms, 150 k-points, spin-polarised): 12 s (bands at 8 k-points) and 21 s (bands at 73 k-points) on 16 vCPUs (AMD EPYC).", "PBEsol+U DFPT Γ-point phonons, permittivity and Born charges with their ground state (28 atoms, 72 k-points, further k-points of its own for the field's response, spin-polarised): 3.4 min on 16 vCPUs (AMD EPYC).", "Together these used 6.4 vCPU-hours."]}}